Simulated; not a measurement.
{"formula": "Cs2Th2SnTe6", "space_group": "C2/m", "property": "orbital make-up of the electronic states", "method": {"name": "r²SCAN+rVV10, with Löwdin's projections of the states", "program": "our DFT code", "known_error": "In our tests on 61 crystals, our DFT code and VASP agreed within 0.05 eV on a centre and 1 point on a share nine times in ten, but another choice of orbitals often changes a share by 10 to 60% of itself, and typically moves a centre by 0.1 eV, or by 0.3 for an early metal's d and 0.7 for a metal's p."}, "notes": ["Our DFT code projects the states on free atoms' orbitals, made orthogonal by Löwdin's method, and our own script averages over energy, so counts and shares are approximate.", "A shell's centre is the mean energy of the middle 80% of its filled states, over all its element's atoms, and its marks are the means around their 10% and 90% points. Its count includes its share of the bonds, so a formally empty shell has one too.", "Energies are from the valence-band top, and states are counted down to −12 eV, or −17 for Cs 5p, Th 6d, Sn 5s, Sn 5p, Te 5s and Te 5p. A shell may have gaps between its marks, so its centre is a mean and needn't be a level. Weight in a distant band can pull a mark far out, and the centre too.", "The shares of the highest filled and the lowest empty state are means over any states that are degenerate with them. Those within 0.3 eV can differ, since a flatter band nearby can outweigh that state.", "In reality the 5f states of Th are much changed by spin–orbit coupling and by correlation, which are left out, so their figures are only a rough guide.", "The rest of the states lies in shells that aren't named, such as most elements' outer s, or in no orbital, as between the atoms. Most metals' empty p shells aren't projected on, so their neighbours' counts and shares take in part of that weight.", "The empty d shell of Cs isn't projected on, so the other atoms' shares take in part of that weight.", "The d shell of Th is wide enough to take in part of the neighbours' states, so its weight in the filled states can be too high.", "The f shell of Th is empty in the free atom, so its count is mixed in from other states, and its weight in the filled states depends much on the projection.", "r²SCAN puts the empty f levels of Th too low, so their share of the lowest empty states can be too high.", "These states are calculated without spin–orbit coupling, which would split Cs 5p, Sn 5p, Te 5p, Th 5f and Th 6d.", "The remaining notes are on the crystal's structure and ground state.", "The gap in r²SCAN+rVV10 is typically 20 to 30% too narrow, by our tests."], "values": {"filled_shells": {"Cs 5p": {"electrons_per_atom": 6.0, "centre_eV": -8.62, "lower_mark_eV": -8.9, "upper_mark_eV": -8.5}, "Th 6d": {"electrons_per_atom": 2.4, "centre_eV": null, "lower_mark_eV": null, "upper_mark_eV": -0.9}, "Th 5f": {"electrons_per_atom": 0.6, "centre_eV": -1.03, "lower_mark_eV": -3.5, "upper_mark_eV": -0.4}, "Sn 5s": {"electrons_per_atom": 1.9, "centre_eV": -5.19, "lower_mark_eV": -8.2, "upper_mark_eV": -0.2}, "Sn 5p": {"electrons_per_atom": 1.8, "centre_eV": null, "lower_mark_eV": null, "upper_mark_eV": -1.5}, "Te 5s": {"electrons_per_atom": 1.7, "centre_eV": -10.18, "lower_mark_eV": -10.6, "upper_mark_eV": -8.6}, "Te 5p": {"electrons_per_atom": 4.6, "centre_eV": -1.63, "lower_mark_eV": -2.9, "upper_mark_eV": -0.7}}, "shares_within_0.3_eV_of_the_valence_band_top_percent": {"Te 5p": 57, "Sn 5s": 20, "Th 6d": 14, "Th 5f": 6, "the rest": 3}, "shares_within_0.3_eV_of_the_conduction_band_bottom_percent": {"Th 6d": 52, "Th 5f": 26, "Te 5p": 8, "Sn 5p": 3, "the rest": 11}, "shares_of_the_highest_filled_state_percent": {"Te 5p": 59, "Sn 5s": 19, "Th 6d": 10, "Th 5f": 9, "Te 5s": 1, "the rest": 2}, "shares_of_the_lowest_empty_state_percent": {"Th 6d": 62, "Th 5f": 11, "Te 5p": 10, "Sn 5s": 1, "the rest": 16}}, "structure": {"cell": {"a": 7.929, "b": 13.716, "c": 9.332, "beta": 105.98}, "sites": [["Cs", "4g", 0, 0.163, 0], ["Th", "4h", 0, 0.333, 0.5], ["Sn", "2c", 0, 0, 0.5], ["Te", "4i", 0.2792, 0, 0.3066], ["Te", "8j", 0.2334, 0.1692, 0.6933]], "relaxed_in": "r²SCAN+rVV10", "starting_structure": "a calculated one from the Alexandria database"}, "ground_state": {"method": "r²SCAN+rVV10", "program": "our DFT code", "energy_above_hull_meV_per_atom": 14, "magnetic_order": "none"}, "notes_on_the_results": {"notes": ["Part of Th 6d lies far down, among the s bands, which pull its lower mark down to −9.2 eV, and can pull its centre too, which comes out at −2.64 eV, so neither is given as a value.", "Part of Sn 5p lies far down, among the s bands, which pull its lower mark down to −9.4 eV, and can pull its centre too, which comes out at −3.12 eV, so neither is given as a value.", "The highest energy at which Cs 5p holds most of the states is −8.40 eV, and the next band begins 2.10 eV above that."]}, "run_times": {"this_property": ["Our DFT code, r²SCAN+rVV10 single point with density of states (11 atoms, 48 k-points, 567-point k-mesh for the density of states): 2.1 min on 16 vCPUs (Intel Xeon)."]}}